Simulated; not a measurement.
{"material": "amorphous Si₆₅N₁₈O₉C₈ at 2.671 g/cm³", "nominal_atomic_percent": {"C": 8.0, "N": 18.0, "O": 9.0, "Si": 65.0}, "how_its_cells_were_made": "Learned potentials (NEPs) cooled 6 melts of about 100 atoms (starting temperature 3500 to 4500 K) at 8.1 to 39 K/ps, at the stated density. Of several coolings of each, the amorphous one of lowest energy was annealed by the learned potential PET-MAD. The amorphous ones were 3 from NEP89 and 3 from the NEP fitted to PBEsol. VASP, in r²SCAN+rVV10 without spin, then relaxed each glass's atoms at 0 K. Springs hindered gas molecules from forming while it was hot, and O from bonding to C or H. The density is an input. So fast a quench leaves far more dangling bonds than a real film has, and the composition may really crystallise or unmix.", "cells": 6, "density": {"method": "It's an input.", "g_per_cm3": 2.67}, "pressure": {"method": "The static pressure at that density, in r²SCAN+rVV10 by our DFT code.", "known_error": "It was within 1.5 GPa of VASP's in 19 films. It depends on the quench, and isn't a prediction of a deposited film's stress.", "gpa": 0.1}, "thermal_conductivity": {"method": "Calculated by the harmonic theory of Allen and Feldman, in r²SCAN+rVV10 without spin, by our plane-wave PAW DFT code. That relaxed each cell's atoms again at its volume, to 0.003 eV/Å, and found its force constants by perturbation theory, at 500 eV and the k-point (¼, ¼, ¼). They were interpolated to 4×4×4 wavevectors. The long-ranged forces of the Born charges are left out in every cell, where the filled and empty levels at that k-point, which may be a defect's, lie within 0.5 eV, and the levels there are smeared by 0.05 eV. A mode's diffusivity sums its couplings to the others by the heat flux, and we gave that sum's delta function a Gaussian's standard deviation of 1.3 to 1.4 meV, which is four spacings of the lower half of the modes. The modes have Bose–Einstein statistics, and the structure is frozen at every temperature. Anharmonicity, the long free paths of sound waves, any electrons' heat and a film's interfaces are left out.", "known_error": "It failed its check, and can read far too low. For 17 films of silicon nitride, silicon and carbon at room temperature, it gave a median 0.7 of the measured value, and 0.4 to 1.0 for eight in ten. It told them apart no better than one constant does. Hydrogenated silicon came out at a third of the measured value, and a bulk diamond-like carbon at under a tenth. Three carbon films read 0.8 to 1.5 at room temperature, and 0.4 to 0.9 at 100 K.", "numerical_tests": "In tests on ten networks' cells, more k-points moved the value at 300 K by 1% or less, and the Born charges' forces by up to 3%. Twice the atoms raised silicon's by 11%. VASP's force constants, with our own sum, agreed within about 1% in one cell.", "cautions": ["Some of these results are doubtful; see the notes after them."], "at_300_k_w_per_m_k": 0.854, "its_standard_error_over_the_cells": 0.007, "by_cell_at_300_k_w_per_m_k": {"1": 0.839, "2": 0.858, "3": 0.837, "4": 0.845, "5": 0.867, "6": 0.879}, "thermal_diffusivity_at_300_k_mm2_per_s": 0.441, "by_temperature_w_per_m_k": {"100 K": 0.429, "150 K": 0.614, "200 K": 0.731, "250 K": 0.805, "300 K": 0.854, "400 K": 0.912, "500 K": 0.943, "600 K": 0.961}, "notes_on_the_results": {"cautions": ["In every cell, halving or doubling the Gaussian changes the value at 100 K by 11 to 16%."]}}, "minimum_thermal_conductivity": {"method": "Cahill and Pohl's formula, for comparison, with the speeds of sound from Voigt's averages of VASP's r²SCAN+rVV10 elastic constants. For those a learned potential proposed how the ions follow a strain.", "known_error": "For 17 films, the value at 300 K was a median 0.75 of the measured one, and 0.55 to 1.5 for eight in ten. It told them apart no better than one constant does.", "longitudinal_and_transverse_speeds_km_per_s": [8.49, 4.98], "at_300_k_w_per_m_k": 1.3, "at_high_temperature_w_per_m_k": 1.7}, "thermodynamics": {"method": "Our harmonic sums over the same r²SCAN+rVV10 modes of our DFT code, at constant volume.", "known_error": "They weren't checked against measurements. They leave out anharmonicity, expansion, the glass transition and the configurational entropy.", "heat_capacity_j_per_g_k": {"100 K": 0.235, "150 K": 0.4, "200 K": 0.536, "250 K": 0.642, "300 K": 0.725, "400 K": 0.839, "500 K": 0.908, "600 K": 0.952}, "vibrational_entropy_at_300_k_j_per_k_and_mole_of_atoms": 14.8, "zero_point_energy_mev_per_atom": 85.7}, "vibrations": {"method": "Our sums over the same harmonic r²SCAN+rVV10 modes and Allen–Feldman diffusivities of our DFT code, with the cells pooled. A participation ratio is 1 where all atoms share a mode's energy equally.", "known_error": "They weren't checked against measurements. In four cells of various glasses, VASP's wavenumbers agreed within about 5 cm⁻¹ (root mean square). So small a cell describes the lowest band poorly, and overstates a localised mode's participation ratio.", "columns": ["per cent of the modes", "their mean diffusivity in mm²/s", "per cent of the conductivity at 300 K", "their mean participation ratio at Γ"], "by_wavenumber_per_cm": {"0 to 100": [2.2, 1.858, 13.6, 0.21], "100 to 200": [14.8, 0.642, 30.4, 0.42], "200 to 300": [15.8, 0.548, 25.9, 0.48], "300 to 400": [15.8, 0.412, 17.4, 0.46], "400 to 500": [14.6, 0.246, 8.5, 0.36], "500 to 600": [9.6, 0.139, 2.6, 0.24], "600 to 700": [6.0, 0.073, 0.7, 0.15], "700 to 800": [6.5, 0.045, 0.4, 0.09], "800 to 900": [6.8, 0.048, 0.3, 0.09], "900 to 1000": [5.5, 0.046, 0.2, 0.08], "1000 to 1100": [2.2, 0.03, 0.0, 0.05], "1100 to 1200": [0.2, 0.003, 0.0, 0.03], "1200 to 1300": [0.1, 0.0, 0.0, 0.02]}}, "run_times": ["r²SCAN+rVV10 relaxation, perturbation theory and Allen–Feldman sums in our DFT code, 6 runs (100 atoms): 434 to 733 s each on 16 vCPUs (AMD EPYC)."]}